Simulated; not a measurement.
{"formula": "Ga0.933Ru0.067P", "space_group": "F-43m", "property": "random alloy", "of": {"alloy": "Ga1-xRuxP", "x": 0.067}, "method": {"name": "r²SCAN on a special quasirandom cell of 60 atoms, at 0 K and without the entropy of mixing; the gap is HSE06's without spin–orbit coupling, from that cell's highest filled level to its lowest empty one", "program": "The DFT code, and icet 4.0 for the arrangement", "known_error": "In our tests on 13 compounds of Ru, Rh or Os without moments, to which it gave under 2.3 eV, HSE06's gap was always wider than the measured one, by 0.35 eV on average."}, "notes": ["The gap is that of one small arrangement, whose outermost levels may lie on a few atoms, so it can differ in a larger cell.", "In our tests two codes' mixing energies differed by up to 1.3 meV per atom, which here would be 0.04 eV in the interaction parameter.", "The cell holds only 2 Ru atoms, so it is a rough stand-in for a random alloy.", "The distances are means over each shared site's 4 nearest atoms."], "caution": "Some of these results are doubtful; see the notes after them.", "structure": {"cell": {"a": 5.438}, "sites": [[{"Ga": 0.933, "Ru": 0.067}, "4a", 0, 0, 0], ["P", "4c", 0.25, 0.25, 0.25]], "relaxed_in": "r²SCAN", "starting_structure": "one between the relaxed GaP and RuP, both begun in the structure of GaP, which is a measured one from the Crystallography Open Database"}, "values": {"band_gap_eV": 0.98, "mixing_energy_meV_per_atom": 39.1, "interaction_parameter_eV_per_shared_site": 1.257, "formation_energy_eV_per_atom": -0.477, "net_spin_moment_μB_per_atom": 0.0, "density_g_per_cm3": 4.25, "volume_Å3_per_atom": 20.1, "volume_above_vegards_law_percent": 0.2, "mean_nearest_neighbour_distances_Å": {"Ga–P": 2.36, "Ru–P": 2.26}}, "ground_state": {"method": "r²SCAN", "program": "dft", "energy_above_hull_meV_per_atom": 59}, "notes_on_the_results": {"notes": ["Among measured and predicted phases the hull is of GaP (F-43m), RuP2 (Pnnm) and RuGa2 (Fddd), and lies 20 meV per atom below the end members in this structure, from which the mixing energy is taken.", "Neither end member was found to have moments, and the cell was started with parallel spins on Ru. Another cell, which was started without spin, gave a mixing energy of 39.1 meV per atom, at x = 0.0667. No other start was tried, so a lower state may exist.", "The cell ended with next to no moment.", "The structure is the supercell's average, in GaP's symmetry, and the atoms lie up to 0.20 Å from its sites. A learned potential took the relaxation's first steps, and DFT finished it.", "The formation energy is relative to α-Ga, hcp Ru and black P (measured enthalpies usually start from red P or else from white P, which lies higher)."]}, "run_times": {"this_property": ["r²SCAN single point, 2 runs (2 atoms): 5 s (1,024 k-points) and 6 s (6×6×6 k-mesh, spin-polarised) on 4 vCPUs (Intel Xeon).", "r²SCAN relaxation (2 atoms, 6×6×6 k-mesh, 4 steps): 5 s on 4 vCPUs (Intel Xeon).", "r²SCAN single point with band energies, 3 runs (2 atoms, 6×6×6 k-mesh): from 4 s (bands at 69 k-points) to 5 s (bands at 13 k-points) on 4 vCPUs (Intel Xeon), summing to 13 s.", "The learned potential PET-MAD, first guess at the structure, which DFT may not use (2 atoms): 11 s on 4 vCPUs (AMD EPYC).", "r²SCAN single point, 5 runs (2 atoms): from 4 s (7×7×7 k-mesh, spin-polarised) to 6 s (12×12×12 k-mesh, spin-polarised, light settings) on 4 vCPUs (AMD EPYC), summing to 25 s.", "r²SCAN single point, 2 runs (60 atoms, 150 k-points): 4.2 to 4.7 min each on 16 vCPUs (AMD EPYC).", "r²SCAN relaxation, 5 runs (2 atoms): from 5 s (1,024 k-points, 2 steps) to 11 s (18×18×18 k-mesh, 4 steps) on 4 vCPUs (AMD EPYC), summing to 44 s.", "r²SCAN relaxation, 3 runs (60 atoms, 36 k-points, 6 steps): from 2.3 min to 5.2 min (spin-polarised) on 16 vCPUs (AMD EPYC), summing to 13 min.", "r²SCAN single point with band energies (2 atoms, 11×11×11 k-mesh, bands at 199 k-points): 5 s on 4 vCPUs (AMD EPYC).", "r²SCAN single point with band energies, 3 runs (60 atoms, 3×3×3 k-mesh): from 2.0 min (bands at 30 k-points) to 4.0 min (bands at 94 k-points) on 16 vCPUs (AMD EPYC), summing to 8.9 min.", "The learned potential PET-OMat, relaxations of the shaken end members, with the choice of their supercell (60 atoms): 43 s on 4 vCPUs (AMD EPYC).", "icet and the learned potential PET-OMat, search for a special quasirandom structure, and its relaxation to start DFT from (60 atoms): 17 s on 4 vCPUs (Intel Xeon).", "HSE06 single point with band energies (60 atoms, 8 k-points, bands at 3 k-points): 2.5 min on 32 vCPUs (AMD EPYC).", "Together these used 9.6 vCPU-hours.", "Its runs, timed or not, include those on its pure end members."]}}